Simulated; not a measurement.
{"formula": "BiAlGeO5", "space_group": "C2/c", "property": "refractive index and optical absorption", "method": {"name": "r²SCAN with spin–orbit coupling, by independent particles, with the shift that would give HSE06's gap without the coupling, and without excitons, local fields or phonons", "program": "dft", "known_error": "In our tests it missed 15 measured gaps of compounds of Tl, Pb or Bi by 0.4 eV on average, mostly too low, and eight refractive indices were 4% too high."}, "notes": ["Each transition is smeared by 0.1 eV, which limits how well an onset is placed.", "The remaining notes are on the crystal's structure and ground state.", "With spin–orbit coupling a gap in r²SCAN is usually too narrow, so it needn't be nearer the real one than the gap without."], "values": {"refractive_index_at_long_wavelengths": 2.1, "electronic_permittivity": 4.4, "refractive_index_at_589_nm": 2.17, "refractive_index_at_589_nm_by_polarisation": {"at 21° from a": 2.13, "at 44° from c": 2.19, "along b": 2.19}, "birefringence_at_long_wavelengths": 0.067, "birefringence_at_589_nm": 0.065, "abbe_number": 21, "onset_of_direct_absorption_at_1_per_μm_eV": 3.73, "onset_above_band_gap_eV": 0.42, "onset_of_direct_absorption_at_10_per_μm_eV": 4.15, "direct_absorption_at_589_nm_per_μm": 0, "efficiency_of_an_ideal_solar_cell_0.5_μm_thick_by_direct_absorption_percent": 0.7}, "structure": {"cell": {"a": 6.626, "b": 8.868, "c": 6.948, "beta": 112.59}, "sites": [["Bi", "4e", 0, 0.3092, 0.25], ["Al", "4a", 0, 0, 0], ["Ge", "4e", 0, 0.6778, 0.25], ["O", "4e", 0, 0.0676, 0.25], ["O", "8f", 0.1051, 0.205, 0.6029], ["O", "8f", 0.2002, 0.4322, 0.9319]], "relaxed_in": "r²SCAN", "starting_structure": "a calculated one from the Alexandria database"}, "ground_state": {"method": "r²SCAN", "program": "dft", "energy_above_hull_meV_per_atom": 38, "magnetic_order": "none"}, "notes_on_the_results": {"notes": ["Every transition is moved up by 0.73 eV, which without the coupling would make the least direct gap 3.73 eV, as in HSE06. The coupling narrows r²SCAN's least direct gap by 0.39 eV, to 2.61 eV, which the shift makes 3.34 eV. It narrows r²SCAN's band gap by 0.38 eV, and the same change turns the 3.69 eV in HSE06 into 3.31 eV.", "Direct absorption that is under 1 per μm, but can still matter in a thick piece, begins at the least direct gap of 3.34 eV.", "Some polarisation reaches 1 per μm at 3.62 eV, and at 3.84 eV all of them do, a spread of 0.21 eV. The first polarisation lies along b and the last nearly perpendicular to the ab plane, 90° apart.", "Up to 10 eV, the mean ε₂, smoothed by 0.1 eV, has peaks of 3.3 at 5.1 eV, 4.6 at 6.7 eV and 4.9 at 7.9 eV.", "Without the coupling, by the same functional and shift, absorption would reach 1 per μm at 4.12 eV, which is 0.43 eV above its band gap of 3.69 eV; the spread between polarisations would be 0.21 eV; the index at 589 nm would be 2.11; the Abbe number would be 27.0; a film's efficiency would be 0.1%.", "The remaining notes are on the crystal's structure and ground state.", "Another structure of this formula, one built by analogy with a form of YAlGeO₅, in space group Pbam, lies 25 meV per atom below the crystal.", "Without spin–orbit coupling, a wide gap in r²SCAN of an oxide of Bi is typically within about 10% of the measured edge of absorption."]}, "run_times": {"this_property": ["r²SCAN single point (16 atoms, 48 k-points): 8 s on 4 vCPUs (AMD EPYC).", "HSE06 single point with band energies (16 atoms, 48 k-points, bands at 5 k-points): 22 s on 16 vCPUs (AMD EPYC).", "r²SCAN+SOC single point with band energies (16 atoms, 48 k-points, with a search for the band edges over many further k-points): 16 s on 16 vCPUs (Intel Xeon).", "r²SCAN+SOC single point with independent-particle optics (16 atoms, 84 k-points, 2,268-point k-mesh for the optics, 212 bands): 11 min on 16 vCPUs (AMD EPYC).", "r²SCAN single point with independent-particle optics (16 atoms, 84 k-points, 2,268-point k-mesh for the optics, 106 bands): 84 s on 16 vCPUs (AMD EPYC).", "r²SCAN single point with independent-particle optics (16 atoms, 100 k-points, 106 bands, k·p interpolation between the k-points): 54 s on 4 vCPUs (AMD EPYC).", "Together these used 3.5 vCPU-hours."]}}